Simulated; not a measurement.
{"formula": "Sr3Al2O5Cl2", "space_group": "P2_12_12_1", "property": "band gap", "method": {"name": "HSE06, without phonons or spin–orbit coupling, but for the values that name the coupling", "program": "dft", "known_error": "In our tests on crystals other than halides to which it gave 4 to 6 eV, HSE06 missed 14 measured band gaps by 0.4 eV on average, nearly always too narrow, and 28 edges of absorption by as much, either way."}, "structure": {"cell": {"a": 9.423, "b": 9.415, "c": 9.426}, "sites": [["Sr", "4a", -0.0027, 0.2377, 0.4111], ["Sr", "4a", 0.0889, 0.9815, 0.7481], ["Sr", "4a", 0.2369, 0.5888, 0.4888], ["Al", "4a", 0.0984, 0.0929, 0.1004], ["Al", "4a", 0.0956, 0.8988, 0.4064], ["O", "4a", 0.0016, 0.9797, 0.9925], ["O", "4a", 0.0196, 0.4972, 0.9894], ["O", "4a", 0.0161, 0.7361, 0.3569], ["O", "4a", 0.1429, 1.0073, 0.2614], ["O", "4a", 0.2445, 0.8563, 0.5126], ["Cl", "4a", 0.1831, 0.2883, 0.6882], ["Cl", "4a", 0.2047, 0.6764, 0.8008]], "relaxed_in": "r²SCAN", "starting_structure": "a measured one from the Crystallography Open Database"}, "values": {"band_gap_eV": 5.87, "gap_type": "direct", "valence_top_at": "Γ", "conduction_bottom_at": "Γ", "least_direct_gap_eV": 5.87, "band_gap_with_spin_orbit_eV": 5.87}, "ground_state": {"method": "r²SCAN", "program": "dft", "energy_above_hull_meV_per_atom": 0, "band_gap_eV": 4.96, "magnetic_order": "none"}, "notes_on_the_results": {"notes": ["Spin–orbit coupling doesn't change the gap in r²SCAN on this structure, and so is taken not to change HSE06's."]}, "run_times": {"this_property": ["HSE06 single point with band energies (48 atoms, 8 k-points, bands at 4 k-points): 26 s on 32 vCPUs (AMD EPYC).", "r²SCAN+SOC single point with band energies (48 atoms, 3×3×3 k-mesh, with a search for the band edges over many further k-points): 6.3 min on 16 vCPUs (AMD EPYC).", "Together these used 1.9 vCPU-hours.", "Of these, the runs added for a study of the band edges with spin–orbit coupling (methods run: r²SCAN+SOC) used 1.7 vCPU-hours.", "A calculation may also rest on runs that weren't added for it."]}}